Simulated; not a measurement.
{"film": "amorphous Al₃O₃N", "guest": "Ge", "method": "Plane-wave PAW DFT in our DFT code, at Γ, in fixed periodic cells with one added atom of the guest. Many starts were proposed by a learned potential, and r²SCAN found every structure here, with a cutoff of 330 eV, coarse grids and a held total spin. Energies are single points at those structures, with a free spin and the program's search for lower electronic states, in r²SCAN, r²SCAN+rVV10 and PBEsol at 570 eV, and in HSE06 and DD-PBE0 at 510 eV. (The cutoffs are smooth, and the program's warnings quote their upper ends, 10% higher.) Another method may prefer another site, spin or path than r²SCAN's. DD-PBE0 is PBE0 with 1/ε∞ of exact exchange, here 0.31. A full shell with a wide gap was tested for a magnetic state only in r²SCAN. There is no spin–orbit coupling, and no thermal or zero-point term. A cell's highest filled and lowest empty Kohn–Sham levels are given where they lie at the guest, shifted for its images, which can put them outside the gap.", "cells": "The film is modelled by 6 periodic cells, with no surface, which were chosen from 12 for a low energy and a wide gap. First the learned potential PET-MAD-S 1.6 quenched them from the melt at a median rate of about 60 K/ps, with springs to keep hot anions from pairing. r²SCAN, in an earlier build of our DFT code, then aged each by keeping whichever of over 100 local disturbances lowered it, and r²SCAN+rVV10 relaxed it to zero stress. This record uses 2 of them.", "check_against_measurements": "We found no measured energy of solution or charge level to check these against. Ten ions' bonds in silica, two silicate glasses and As₂Se₃ were a mean of 3.7% from those in X-ray absorption, and mostly too long, which missed our mark of 3%. The measured ions have compensating charges nearby, which these lack, and six are in a glass of another composition.", "known_errors": "Cells scatter by a median 0.14 eV, and in 10 trials another seed's first search moved the stablest energy by a mean of 0.15 eV (each about 6% of a typical one), and at worst by 0.65 eV. In cells four times as large, 9 energies at charge +1 moved by a mean of 0.02 eV (about 1%), 16 at +2 by 0.10 eV (2%), and 10 at higher charges by 0.25 eV (5%), and at worst by 0.53 eV. About a tenth of charged sites have a potential that is centred away from the guest, and can be further off. VASP's r²SCAN, at the same structures, differed from 21 energies of solution by a mean of 0.04 eV (1.5%). A search twice as hard found a site over 0.1 eV lower for 16 of 81 charges, and ended that much higher for 3. Real films have rarer and deeper sites, and other defects, than a few small cells do, and their density may differ.", "film_alone": {"atoms_in_a_cell": {"Al": 48, "N": 16, "O": 48}, "density_g_per_cm3": 3.19, "r²SCAN_permittivity_at_Γ_as_a_median_of_three_cells": {"static": 8.93, "optical": 3.19}, "gap_at_Γ_eV": {"r²SCAN": 3.8, "r²SCAN+rVV10": 3.74, "PBEsol": 3.14, "HSE06": 4.7, "DD-PBE0": 5.99}}, "definitions": "An energy of solution is that of moving one atom from its own crystal (diamond-type Ge, relaxed in each semilocal method on a dense mesh), or from the vacuum, to the lowest site found in a cell. Any electrons go to or from the middle of that method's gap. A real contact sets another Fermi level, and each eV higher adds the charge × 1 eV, so a negative energy needn't mean that the metal dissolves. A charge is the whole cell's, and needn't be the guest's oxidation state. Its images are corrected by Kumagai and Oba's scheme. Charges from 0 to +4 were tried. A learned potential relaxed over 100 starts in a cell, in its voids and its bonds, and at each charge r²SCAN relaxed the lowest few and some others. In cell 1 r²SCAN also started from low sites found there for Ge and Sn. The guest replaces no atom, so a slow reaction with the film could end lower. A charge has values only if r²SCAN leaves no loose electron, hole or spin in the film in at least half of the cells, though the film's own bonds may take up or give a pair of electrons. A level under 0 or over the gap lies in a band. Two of the film's atoms count as bonded up to 0.33 Å over their covalent radii's sum, unless both are Si, Ge, B or P and they share two or more N, O or C neighbours. A bond is listed as broken or made only if their distance also changes by over 0.5 Å, and a metal's contacts with metals, Si or Ge aren't listed.", "stablest_charge_at_mid-gap": {"r²SCAN": "+2", "r²SCAN+rVV10": "+2", "PBEsol": "+2", "HSE06": "+2", "DD-PBE0": "+2"}, "its_mean_energy_of_solution_eV": {"from_its_crystal": {"r²SCAN": 1.95, "r²SCAN+rVV10": 1.69, "PBEsol": 1.26}, "from_the_free_atom": {"r²SCAN": -1.92, "r²SCAN+rVV10": -2.37, "PBEsol": -2.89, "HSE06": -2.21, "DD-PBE0": -2.38}}, "references'_moments_μB": {"the_free_atom": 2.0}, "mean_charge_levels_over_the_valence_edge_eV": {"r²SCAN": {"+2/0": 2.59}, "r²SCAN+rVV10": {"+4/+2": 0.63, "+2/0": 2.59}, "PBEsol": {"+4/+2": 0.38, "+2/0": 2.38}, "HSE06": {"+4/+2": 1.44, "+2/0": 3.28}, "DD-PBE0": {"+4/+2": 2.19, "+2/0": 3.99}}, "methods_agree_on": {"the_stablest_charge": true, "the_sign_from_its_crystal": true, "the_sign_from_the_free_atom": true}, "by_charge": {"0": {"mean_from_its_crystal_eV": {"r²SCAN": 3.32, "r²SCAN+rVV10": 3.12, "PBEsol": 2.88}, "mean_from_the_free_atom_eV": {"r²SCAN": -0.55, "r²SCAN+rVV10": -0.93, "PBEsol": -1.27, "HSE06": -0.36, "DD-PBE0": -0.39}, "r²SCAN_lowest_sites": {"cell 1": {"from_its_crystal_eV": 3.48, "film's_bonds_changed": {"broken": {"Al–N": 1, "Al–O": 4}, "made": {"Al–O": 5}}, "neighbours_Å": "N 2.02, O 2.16, Al 2.52, Al 2.68, Al 2.93", "guest's_Bader_charge_e": -0.14, "cell's_moment_μB": 0, "highest_filled_level": {"over_the_film's_valence_edge_eV": 2.18, "share_on_the_guest": 0.41}}, "cell 2": {"film's_bonds_changed": {"broken": {"Al–O": 5, "Al–N": 1}, "made": {"Al–O": 5}}, "neighbours_Å": "O 2.03, N 2.31, Al 2.52, Al 2.67", "guest's_Bader_charge_e": -0.09, "cell's_moment_μB": 0, "highest_filled_level": {"over_the_film's_valence_edge_eV": 1.9, "share_on_the_guest": 0.42}, "atoms_within_3.6_Å_of_the_guest_xyz": "O -1.78 -0.63 0.75; N 1.10 -1.45 -1.42; Al 1.31 -0.87 1.97; Al 0.72 0.02 -2.57; O 1.36 2.43 0.19; Al -1.68 -0.50 2.52; Al -0.11 -2.79 -1.27; N 0.48 1.87 -2.40; Al -2.75 -1.65 -0.37; Al 2.48 1.71 1.30; O -0.07 -0.68 3.24; O -1.08 2.67 1.67; O -1.73 -2.17 -1.84; N 3.03 -0.04 1.52; Al -1.15 2.59 -1.88; O 1.25 1.86 2.58; Al 1.92 2.52 -1.48"}}}, "+1": {"mean_from_its_crystal_eV": {"r²SCAN": 2.74, "r²SCAN+rVV10": 2.52, "PBEsol": 2.27}, "mean_from_the_free_atom_eV": {"r²SCAN+rVV10": -1.54, "PBEsol": -1.88, "HSE06": -1.17, "DD-PBE0": -1.28}, "r²SCAN_lowest_sites": {"cell 1": {"from_its_crystal_eV": 2.7, "charge_correction_in_that_eV": 0.16, "film's_bonds_changed": {"broken": {"Al–N": 1, "Al–O": 4}, "made": {"Al–O": 5}}, "neighbours_Å": "N 1.94, O 2.08, Al 2.89", "guest's_Bader_charge_e": 0.53, "cell's_moment_μB": 1.0, "guest's_Hirshfeld_moment_μB": 0.47, "highest_filled_level": {"over_the_film's_valence_edge_eV": 1.75, "share_on_the_guest": 0.47}, "lowest_empty_level": {"over_the_film's_valence_edge_eV": 3.16, "share_on_the_guest": 0.45}}}}, "+2": {"mean_from_its_crystal_eV": {"r²SCAN": 1.95, "r²SCAN+rVV10": 1.69, "PBEsol": 1.26}, "mean_from_the_free_atom_eV": {"r²SCAN": -1.92, "r²SCAN+rVV10": -2.37, "PBEsol": -2.89, "HSE06": -2.21, "DD-PBE0": -2.38}, "r²SCAN_lowest_sites": {"cell 1": {"charge_correction_in_that_eV": 0.63, "film's_bonds_changed": {"broken": {"Al–N": 1, "Al–O": 4}, "made": {"Al–O": 5}}, "neighbours_Å": "N 1.92, O 1.99, O 2.02", "guest's_Bader_charge_e": 1.2, "cell's_moment_μB": 0, "highest_filled_level": {"over_the_film's_valence_edge_eV": -0.24, "share_on_the_guest": 0.35}}, "cell 2": {"charge_correction_in_that_eV": 0.46, "film's_bonds_changed": {"broken": {"Al–O": 7, "Al–N": 1}, "made": {"Al–N": 1, "Al–O": 12}}, "neighbours_Å": "O 1.89, O 1.94, O 1.99", "guest's_Bader_charge_e": 1.33, "cell's_moment_μB": 0}}}, "+3": {"mean_from_its_crystal_eV": {"r²SCAN": 3.36, "r²SCAN+rVV10": 3.09, "PBEsol": 2.69}, "mean_from_the_free_atom_eV": {"r²SCAN": -0.52, "r²SCAN+rVV10": -0.97, "PBEsol": -1.46, "HSE06": -1.07, "DD-PBE0": -1.34}, "r²SCAN_lowest_sites": {"cell 1": {"charge_correction_in_that_eV": 1.09, "film's_bonds_changed": {"broken": {"Al–N": 4, "Al–O": 7}, "made": {"Al–O": 9, "Al–N": 1}}, "neighbours_Å": "N 1.86, O 1.91, O 1.94", "guest's_Bader_charge_e": 1.63, "cell's_moment_μB": 1.0, "guest's_Hirshfeld_moment_μB": 0.36, "highest_filled_level": {"over_the_film's_valence_edge_eV": -0.13, "share_on_the_guest": 0.32}, "lowest_empty_level": {"over_the_film's_valence_edge_eV": 1.05, "share_on_the_guest": 0.34}, "atoms_within_3.6_Å_of_the_guest_xyz": "N -0.70 -1.22 1.22; O -0.18 -0.64 -1.80; O 1.93 -0.01 -0.05; Al 1.95 1.73 -0.60; N 0.84 2.60 0.52; O -2.85 -0.09 -0.02; Al -2.53 -1.69 0.67; O 1.38 1.67 -2.26; Al 0.82 -2.08 -2.38; Al -0.56 0.54 -3.23; Al -1.76 -0.64 2.78; Al 0.22 -2.30 2.45; Al -3.01 1.36 0.97; O 0.68 -3.28 -0.97; N -2.28 2.68 0.06"}, "cell 2": {"charge_correction_in_that_eV": 1.65, "film's_bonds_changed": {"broken": {"Al–O": 5, "Al–N": 1}, "made": {"Al–O": 4}}, "neighbours_Å": "O 1.80, O 1.88, N 1.90", "guest's_Bader_charge_e": 1.75, "cell's_moment_μB": 1.0, "guest's_Hirshfeld_moment_μB": 0.4, "highest_filled_level": {"over_the_film's_valence_edge_eV": -0.2, "share_on_the_guest": 0.36}, "lowest_empty_level": {"over_the_film's_valence_edge_eV": 1.15, "share_on_the_guest": 0.37}}}}, "+4": {"mean_from_its_crystal_eV": {"r²SCAN+rVV10": 4.18, "PBEsol": 3.64}, "mean_from_the_free_atom_eV": {"r²SCAN+rVV10": 0.12, "PBEsol": -0.51, "HSE06": -0.38, "DD-PBE0": -0.78}, "r²SCAN_lowest_sites": {"cell 1": {"charge_correction_in_that_eV": 2.63, "film's_bonds_changed": {"broken": {"Al–O": 5, "Al–N": 3}, "made": {"Al–N": 1, "Al–O": 5}}, "neighbours_Å": "O 1.75, O 1.82, N 1.84, N 1.92, O 2.26", "guest's_Bader_charge_e": 2.28, "cell's_moment_μB": 0}, "cell 2": {"charge_correction_in_that_eV": 2.4, "film's_bonds_changed": {"broken": {"Al–O": 4, "Al–N": 1}, "made": {"Al–O": 4}}, "neighbours_Å": "O 1.82, N 1.85, O 1.91, O 1.95, O 1.98", "guest's_Bader_charge_e": 2.35, "cell's_moment_μB": 0}}}}, "doubts": ["Some of these results are doubtful; see the notes after them."], "notes_on_the_results": {"doubts": ["At charge +4 in cell 1, the film ends 0.59 eV lower in r²SCAN once the guest is taken out again, and that gain isn't counted."]}, "run_times": ["the guest's starting places, by geometry alone, 2 runs: 6 to 7 s each on 4 vCPUs (AMD EPYC, AMD EPYC 9755).", "relaxations with a learned potential, and not DFT, 20 runs (113 atoms): 7 to 21 s each on one shared H100.", "relaxations at each charge, in r²SCAN at the searches' cutoff, in our DFT code (113 atoms): 92 s on one H200.", "relaxations at each charge, in r²SCAN at the searches' cutoff, in our DFT code, 7 runs (113 atoms): 80 to 554 s each on 4 vCPUs (AMD EPYC, AMD EPYC 9755).", "relaxations of the film with the guest taken out, in r²SCAN at the searches' cutoff, in our DFT code, 4 runs (112 atoms): 165 to 878 s each on 4 vCPUs (AMD EPYC 9755).", "single points in r²SCAN, with the search for lower states, in our DFT code, 4 runs (112 atoms): 123 to 228 s each on 8 vCPUs (AMD EPYC 9755).", "single points in r²SCAN, then r²SCAN+rVV10, then PBEsol, with the search for lower states, in our DFT code, 12 runs (112 to 113 atoms): 37 to 342 s each on 8 vCPUs (AMD EPYC, AMD EPYC 9755).", "single points in HSE06, then DD-PBE0, with the search for lower states, in our DFT code, 2 runs (112 atoms): 12 to 13 s each on one H200.", "single points in HSE06, then DD-PBE0, with the search for lower states, in our DFT code, 10 runs (113 atoms): 14 to 37 s each on one H100.", "relaxations at each charge, in r²SCAN at the searches' cutoff, in our DFT code (113 atoms): 93 s on one H100.", "the free atom in r²SCAN, in our DFT code (1 atoms): 193 s on 8 vCPUs (AMD EPYC).", "the free atom in r²SCAN+rVV10, in our DFT code (1 atoms): 156 s on 8 vCPUs (AMD EPYC).", "the free atom in PBEsol, in our DFT code (1 atoms): 48 s on 8 vCPUs (AMD EPYC).", "the free atom in HSE06, in our DFT code (1 atoms): 116 s on 8 vCPUs (AMD EPYC).", "the free atom in DD-PBE0, in our DFT code (1 atoms): 67 s on 8 vCPUs (AMD EPYC).", "the guest's own crystal, relaxed in r²SCAN, in our DFT code (2 atoms): 9 s on 8 vCPUs (AMD EPYC).", "the guest's own crystal, relaxed in r²SCAN+rVV10, in our DFT code (2 atoms): 16 s on 8 vCPUs (AMD EPYC).", "the guest's own crystal, relaxed in PBEsol, in our DFT code (2 atoms): 8 s on 8 vCPUs (AMD EPYC)."]}